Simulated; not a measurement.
{"formula": "AgAu4Sb", "space_group": "Cmmm", "property": "band gap", "method": {"name": "HSE06, without phonons or spin–orbit coupling, but for the values that name the coupling", "program": "dft", "known_error": "In our tests HSE06 closed several narrow gaps, of up to 0.3 eV, and an optical one of 0.75 eV. A zero can also be false where the real crystal has a lower symmetry."}, "values": {"band_gap_eV": 0.0, "band_gap_with_spin_orbit_eV": 0.0}, "structure": {"cell": {"a": 5.048, "b": 8.946, "c": 5.015}, "sites": [["Ag", "2a", 0, 0, 0], ["Au", "4i", 0, 0.3281, 0], ["Au", "4j", 0, 0.1642, 0.5], ["Sb", "2c", 0.5, 0, 0.5]], "relaxed_in": "r²SCAN", "starting_structure": "a calculated one from the Alexandria database"}, "ground_state": {"method": "r²SCAN", "program": "dft", "energy_above_hull_meV_per_atom": 105, "band_gap_eV": 0.0, "band_gap_with_spin_orbit_eV": 0.0, "magnetic_order": "none"}, "notes_on_the_results": {"notes": ["When HSE06 is made self-consistent with spin–orbit coupling, there is still no gap."]}, "run_times": {"this_property": ["HSE06 single point with band energies (6 atoms, 162 k-points, bands at 6 k-points): 24 s on 16 vCPUs (AMD EPYC).", "r²SCAN+SOC single point with band energies (6 atoms, 240 k-points, with a search for the band edges over many further k-points): 14 s on 16 vCPUs (AMD EPYC).", "HSE06+SOC single point with band energies (6 atoms, 162 k-points, bands at 4 k-points): 2.5 min on 16 vCPUs (AMD EPYC).", "Together these used 49 vCPU-minutes."]}}